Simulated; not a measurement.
{"title": "Diffusion of Nb through Ti₂AlC, by Al vacancies", "series": ["Guests in Ti₂AlC, on the Al site", "Nb in conducting carbides, on a metal's site"], "method": "Plane-wave PAW DFT in our DFT code, in a neutral periodic cell of the ideal crystal, of fixed size, at 0 K, with no zero-point energy or spin–orbit coupling. The learned potential PET-OMat-S 1.0 proposed starting structures, and gives none of the values. r²SCAN relaxed them with quicker settings: a 2×2×2 k-mesh, a smearing of 0.2 eV, coarser grids, larger cores for a host's late metals, and plane waves that fade out around 390 eV. r²SCAN's energies are single points at those structures, on a 6×6×5 mesh (interpolated from a coarser one) with that cutoff at 390 eV and a search for lower electronic and magnetic states, and are extrapolated from a smearing of 0.1 eV to none. PBEsol, RPBE and optB86b-vdW gave single points on the coarse mesh, with spin only where r²SCAN has moments and with those structures stretched to each one's own lattice, and take r²SCAN's correction for the mesh.", "search": "The potential found 10 forms and tried 36 paths between them. r²SCAN then made 6 relaxations, screened the saddles that could matter by single points, and made 6 climbing-image elastic bands, from bent starts. No saddle's vibrations were calculated. The search allows one vacancy, within 6.1 Å of the guest, and at most one host atom on a wrong site, so it leaves out clusters of vacancies. This is diffusion through the perfect lattice, while in a real film grain boundaries are often much faster.", "definitions": "The migration barrier is the highest saddle of the lowest path found on which the guest can travel without end, over the defect's lowest form. The pair has to travel as a whole, so the vacancy must also get round the guest, or leave it and come back. A binding energy is positive where the two attract. The activation energies are the highest saddle over the lone guest on its site, with and without the cost of making the vacancy, and hold at low temperature while few guests are paired. But where a vacancy costs less than the binding energy, most guests on these sites are paired in equilibrium, so the one with equilibrium vacancies counts from the pair, and equals the migration barrier. Clusters aren't allowed for. A guest that prefers another sort of site has to pay that difference too. A removed host atom joins its own pure element (hexagonal close-packed Ti; face-centred cubic Al; diamond), so energies for different sites aren't for one equilibrium. A relaxation volume is by how much the defect would swell the crystal at a fixed shape (which the bulk modulus also assumes), and directions are on the conventional cell's three axes.", "known_errors": "Against measurements, the main method's activation energies with equilibrium vacancies, taken at a pure element's chemical potential or midway between the two and not at these records' narrower limits, were 51% off on average (2.25 eV, and at worst 101% too high, for Mo in MoSi₂) for 10 cases in TiC, ZrC, NbC, NiAl, MoSi₂, TiSi₂, CoSi₂ and TiN, and 9 were too high. That misses our mark for the values. The other functionals erred alike. The cell's size and the search's limits explain a part. The rest, which wasn't tested, is probably that real samples are off stoichiometry, and diffuse by clusters of defects or along boundaries. So diffusion in a real film may be many decades faster. The barrier wasn't checked apart from the other terms. In tests, a final mesh 1.6 times as dense moved 9 barriers by 0.01 eV on average (0.4% of their size, and 0.03 eV at most), and 21 vacancies' formation energies by 0.03 eV on average (1.4% of their size, and 0.13 eV at most). Cells of twice the size moved 14 barriers by 0.09 eV on average (3.0% of their size, and 0.39 eV at most), and 12 vacancies' formation energies by 0.07 eV on average (2.3% of their size, and 0.29 eV at most). VASP in our DFT code's place moved 7 barriers by 0.01 eV on average (0.3% of their size, and 0.02 eV at most), and 4 vacancies' formation energies by 0.01 eV on average (0.3% of their size, and 0.02 eV at most). The search can miss a lower path or form. Of 53 routes that a test searched again, twice as hard and with other potentials, 4 ended with a saddle or a resting form over 0.1 eV lower, and 2 with one that much higher, by up to 23% of the barrier. Binding energies are less sure in proportion. The denser mesh moved 7 of them by 0.03 eV on average (9% of their size, and 0.06 eV at most), and the larger cells moved 10 by 0.04 eV (10%, and 0.14 eV at most).", "doubts": ["Some of these results are doubtful; see the notes after them."], "host": {"name": "Ti₂AlC", "structure": "layered MAX phase", "space_group": "P6_3/mmc (194)", "r²SCAN lattice constants, Å": [3.055, 3.055, 13.717], "r²SCAN bulk modulus, GPa": 147, "supercell": "128 sites, at least 12.22 Å from their images", "formation energy, eV per atom": {"r²SCAN": -0.83, "PBEsol": -0.77, "RPBE": -0.74, "optB86b-vdW": -0.77}, "r²SCAN mean Bader charges, e": {"Ti": 1.45, "Al": -0.82, "C": -2.07}}, "values": {"migration barrier, eV": {"r²SCAN": 0.72, "PBEsol": 0.65, "RPBE": 0.65, "optB86b-vdW": 0.62}, "vacancy's formation energy, eV": {"against pure Al": {"r²SCAN": 3.05, "PBEsol": 3.01, "RPBE": 2.76, "optB86b-vdW": 3.0}}, "activation energy with equilibrium vacancies, eV": {"against pure Al": {"r²SCAN": 3.7, "PBEsol": 3.58, "RPBE": 3.33, "optB86b-vdW": 3.55}}, "binding energy of the lowest pair, eV": {"r²SCAN": 0.07, "PBEsol": 0.08, "RPBE": 0.07, "optB86b-vdW": 0.07}, "activation energy at a fixed concentration of vacancies, eV": {"r²SCAN": 0.65, "PBEsol": 0.57, "RPBE": 0.57, "optB86b-vdW": 0.55}, "r²SCAN binding energy of a pair 5.29 Å apart, eV": 0.07, "the path's highest hop that moves the guest": {"in which": "the guest moves 3.45 Å", "its top over the lowest pair, eV": {"r²SCAN": 0.65, "PBEsol": 0.6, "RPBE": 0.61, "optB86b-vdW": 0.58}}, "directions": "That barrier is for travel within the (0 0 1) plane or any equivalent. No way in all three dimensions was established. A vacancy that goes further than 6.1 Å from the guest wasn't tried, and might open more directions at that barrier.", "agreement": "r²SCAN, PBEsol, RPBE and optB86b-vdW put the migration barrier from 0.62 to 0.72 eV, a spread of 14% of r²SCAN's value."}, "rates": {"about": "Each is log₁₀ of a rate in s⁻¹, as ν exp(−E/kT) with that functional's energy. ν is 3.5 THz, the frequency in a sine-shaped well of the limiting hop's r²SCAN height, length and mass. That leaves out the entropy and the number of equivalent hops, which can add two or more decades, and an error of 0.1 eV is 0.75 decades at 400 °C.", "one pair's passages over the highest saddle": {"100 °C": {"r²SCAN": 2.8, "PBEsol": 3.8, "RPBE": 3.8, "optB86b-vdW": 4.1}, "400 °C": {"r²SCAN": 7.1, "PBEsol": 7.7, "RPBE": 7.7, "optB86b-vdW": 7.9}, "800 °C": {"r²SCAN": 9.1, "PBEsol": 9.5, "RPBE": 9.5, "optB86b-vdW": 9.6}}}, "the lowest form, in r²SCAN": {"form": "The guest is on a site of Al, 0.24 Å from its centre. Empty site: Al (5.5 Å from the guest).", "guest's nearest atoms' distances, Å": {"Ti": [2.75, 2.75, 2.93, 2.93, 2.97, 2.97], "Al": [2.88, 2.93, 3.0, 3.08, 3.18, 3.21]}, "guest's Bader charge, e": -0.72, "guest's Bader volume, Å³": 24.4, "guest's moment, μB": -0.01, "relaxation volume, Å³": -0.3, "atoms around the guest (x y z from it, Å)": "Ti -0.06 1.53 -2.28; Ti -0.06 1.53 2.28; Al 1.45 2.49 0.00; Ti 1.45 -1.11 -2.29; Ti 1.45 -1.11 2.29; Al -1.56 2.48 0.00; Ti -1.57 -1.10 2.27; Ti -1.57 -1.10 -2.27; Al 2.99 -0.25 0.00; Al -3.07 -0.23 0.00; Al 1.46 -2.83 0.00; Al -1.54 -2.82 0.00"}, "the highest saddle, in r²SCAN": {"on a hop in which": "an atom of Al moves 3.16 Å", "that atom's nearest atoms' distances, Å": {"Ti": [2.73, 2.73, 3.0, 3.0, 3.0, 3.0], "Nb": [2.73], "Al": [3.0], "C": [3.49, 3.49]}, "guest's nearest atoms' distances, Å": {"Ti": [2.61, 2.61, 3.04, 3.04, 3.04, 3.04], "Al": [2.73, 2.78, 2.78, 3.08, 3.08]}, "guest's Bader charge, e": -0.94, "guest's Bader volume, Å³": 24.7, "guest's moment, μB": 0.0, "relaxation volume, Å³": 2.0, "atoms around the guest (x y z from it, Å)": "Ti 0.00 1.25 -2.30; Ti 0.00 1.25 2.30; Al 0.00 -2.73 0.00; Al 1.58 2.29 0.00; Al -1.58 2.29 0.00; Ti -1.49 -1.41 -2.25; Ti -1.49 -1.41 2.25; Ti 1.49 -1.41 2.25; Ti 1.49 -1.41 -2.25; Al -3.03 -0.54 0.00; Al 3.03 -0.54 0.00"}, "path": {"about": "Energies here are r²SCAN's with the quicker settings, over form A, which is the lowest with the final ones. These hops can be repeated without end, and each round advances the guest by 2.65 Å along [1 2 0] on average.", "forms": {"A": {"energy, eV": 0.0, "form": "The guest is on a site of Al, 0.24 Å from its centre. Empty site: Al (5.5 Å from the guest)."}, "B": {"energy, eV": 0.04, "form": "The guest is on a site of Al, 0.21 Å from its centre. Empty site: Al (3.3 Å from the guest)."}}, "hops": [{"from": "B", "to": "B", "in which": "the guest moves 3.45 Å", "top, eV": 0.69}, {"from": "B", "to": "B", "in which": "an atom of Al moves 3.16 Å", "top, eV": 0.73}, {"from": "B", "to": "B", "in which": "an atom of Al moves 2.99 Å", "top, eV": 0.53}]}, "notes_on_the_results": {"doubts": ["A host atom's hop limits the path, and atoms can take wrong sites well under its top. Cycles with two host atoms on wrong sites weren't tried, so the barrier is an upper bound."]}, "run_times": ["r²SCAN relaxation of the perfect supercell, in our DFT code (128 atoms): 74 s on 16 vCPUs (AMD EPYC).", "r²SCAN single points at the full cutoff, on the fine mesh with a search for lower electronic states, and on the coarse mesh, in our DFT code, 2 runs (127 to 128 atoms): 352 to 357 s each on 32 vCPUs (AMD EPYC).", "single points in PBEsol, RPBE, optB86b-vdW, in our DFT code, 2 runs (127 to 128 atoms): 167 to 175 s each on 8 vCPUs (AMD EPYC).", "relaxations of a reference crystal or molecule in each functional, in our DFT code, 10 runs (1 to 8 atoms): 4 to 49 s each on 8 vCPUs (AMD EPYC, Intel Xeon).", "a search for forms and paths with the learned potential PET-OMat-S 1.0, which only proposes structures (127 atoms): 582 s on 8 vCPUs (AMD EPYC).", "a stretch of the search for the lowest path, which is many r²SCAN relaxations and elastic bands, in our DFT code (127 atoms): 634 s on one H100.", "r²SCAN single points at the full cutoff, on the fine mesh with a search for lower electronic states, and on the coarse mesh, in our DFT code, 6 runs (127 to 128 atoms): 41 to 71 s each on one H100.", "single points in PBEsol, RPBE, optB86b-vdW, in our DFT code, 2 runs (127 to 128 atoms): 30 to 111 s each on one H100.", "a search for single sites' forms with the learned potential PET-OMat-S 1.0, which only proposes structures, 2 runs (127 to 128 atoms): 60 to 171 s each on 4 vCPUs (AMD EPYC, Intel Xeon).", "r²SCAN relaxations of one site, in our DFT code, 2 runs (127 to 128 atoms): 98 to 993 s each on 8 vCPUs (AMD EPYC, AMD EPYC 9755)."]}